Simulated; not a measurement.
{"material": "amorphous SiO₂/largely crystalline HfO₂ with an oxide layer of 75% B and 25% Pm", "family": "dipole layers between amorphous silica and largely crystalline hafnia", "design": {"dopant": "B", "codopant": "Pm", "share": 25}, "added_cations_1e14_per_cm2": {"B": 5.44, "Pm": 1.81}, "method": "Learned potentials made this structure. NEP89 quenched the two films, and PET-MAD relaxed them, and then, with every mass set to 25 u, melted the middle of the stack at 5000 K, held it at 3200 K for 4.5 ps, cooled it to 1400 K in 9 ps and then to 100 K, and relaxed it. r²SCAN in our DFT code at 500 eV (PAW, Γ point, dipole correction) then relaxed it for up to 12 steps, towards 0.12 eV/Å. Atoms tagged 0 stayed where the potentials put them, and those tagged 2 moved as one body. The undoped stacks' and crystalline oxides' values were calculated beforehand in our DFT code, with the same PAW files. A threshold shift is the vacuum step of a blank, which is the same stack with a layer of HfO₂, less this stack's. The learned potential is poor for open 4f shells, so it melted La in place of Pm, and only the DFT relaxation tells the two apart. There Pm is trivalent, with its 4f electrons held in the core, so their levels are left out of the gap.", "check_against_measurements": "This method missed its check: for six elements, differences between mean shifts were 0.32 V off, where 0.25 was allowed and predicting no change gives 0.44. That supports a large change's direction, and not its size. The other quantities are unchecked. No measured shift was compared for B. No measured shift was compared for Pm.", "limits": "There is no silicon channel, gate metal or fixed charge, and the layer was put at the interface by hand. The potentials have no explicit long-range electrostatics. PET-MAD's energies favour large dipoles more than r²SCAN's do, so it probably exaggerates differences between layers. The slab's free faces can set its gap. The melt's height is fixed by an assumed volume for each oxide, which the added thickness mostly repeats.", "note": "This is one small glass. Its step scatters from glass to glass by 0.6 to 1.2 V, depending on the layer, so only the mean of many is a prediction. A state's shares are as our DFT code divides it among the atoms, and another division would give other shares.", "caution": "Some of these results are doubtful; see the notes after them.", "zero_of_the_shifts": "The blank only adds HfO₂ to HfO₂, which should shift nothing, yet its vacuum step lies 0.26 ± 0.05 V from that of the stack with no layer, for an unknown cause. So the zero of these shifts is unsure by about that much, and those from the blank were mostly more negative than the measured ones.", "threshold_shift_of_all_cells_V": {"mean": -0.311, "standard_error": 0.077, "cells": 128, "mean_from_the_stack_with_no_layer": -0.047}, "r2SCAN": {"vacuum_step_hafnia_less_silica_eV": -1.07, "slab_gap_eV": 4.327, "highest_filled_state_shares": {"Si": 0.0, "O": 0.95, "Hf": 0.02, "Pm": 0.0, "B": 0.02}, "lowest_empty_state_shares": {"Si": 0.0, "O": 0.39, "Hf": 0.61, "Pm": 0.0, "B": 0.0}, "threshold_shift_V": 0.109, "largest_force_left_eV_per_angstrom": 0.092, "dopants": {"B": {"effective_coordination_number": 2.95, "oxygen_bond_angstrom": 1.374, "share_of_its_oxygens_on_Si": 0.18, "share_of_its_oxygens_on_Hf": 0.71}, "Pm": {"effective_coordination_number": 5.26, "oxygen_bond_angstrom": 2.391, "share_of_its_oxygens_on_Si": 0.18, "share_of_its_oxygens_on_Hf": 0.91}}, "Si_O_Si_bridges": 45, "oxygens_on_one_Si": 6, "O_O_bonds": 0}, "structure_from_the_learned_potentials": {"cell_angstrom": [10.5, 10.5, 29.0], "elements": "Si O Si O O Si Si O Si O O O O Si O Si O O O O Si O Si O O Si Si Si O O O O Si O O Si O O O Si O O O Si O Si O O O O O O O Si Si O O O O O O O Si Si Si O Si O O Si O O Hf Hf Hf Hf Hf O O O Hf Hf O Hf Hf O O O O O O Hf O O O O O O Hf Hf O Hf O O O O O O Hf O O O Hf O Hf O Hf Hf O O O O O Hf O Hf O O O O O Hf Hf O Hf Hf O O O O O O O O O Pm O B B B O O O B O O O B O O B O Pm O", "tags": "11110010100100000000010111100001010100101010001010110011000111111111001122212222211122112112121211111212111212122212112122121212122112212111212211111111111111111111", "positions_angstrom": [[7.185, 4.797, 9.206], [4.498, 3.215, 12.079], [0.878, 1.726, 11.106], [10.092, 8.609, 15.035], [0.617, 8.298, 5.854], [5.634, 7.336, 8.534], [5.537, 4.373, 11.685], [6.863, 6.361, 8.984], [9.474, 8.089, 13.589], [8.092, 10.269, 7.93], [0.619, 5.64, 5.989], [4.838, 7.891, 9.822], [3.835, 1.949, 5.363], [0.667, 4.243, 6.82], [4.625, 6.351, 7.708], [8.202, 0.136, 6.336], [4.425, 3.103, 7.605], [7.179, 9.641, 5.524], [0.771, 4.534, 8.418], [8.822, 2.155, 8.564], [4.677, 1.736, 8.443], [5.932, 4.243, 10.104], [8.435, 2.931, 7.197], [2.401, 8.894, 9.804], [6.829, 4.17, 12.619], [3.432, 6.298, 12.759], [3.777, 1.853, 11.555], [1.352, 7.004, 6.45], [7.817, 1.752, 6.213], [5.42, 7.312, 5.362], [9.778, 3.491, 6.497], [10.307, 9.266, 10.329], [3.579, 0.453, 6.006], [8.941, 9.211, 12.552], [2.006, 3.444, 6.387], [3.315, 7.676, 10.33], [9.753, 10.49, 5.855], [1.272, 7.04, 8.083], [3.204, 7.699, 11.956], [5.799, 8.831, 5.928], [7.087, 9.209, 15.686], [2.869, 7.014, 5.901], [2.213, 2.117, 11.885], [7.788, 0.97, 8.978], [6.238, 1.427, 8.767], [0.658, 9.84, 6.351], [8.51, 4.587, 10.111], [2.009, 0.063, 5.797], [0.4, 6.19, 10.502], [0.725, 9.852, 7.96], [8.168, 0.362, 10.455], [10.385, 0.78, 11.97], [3.978, 0.544, 7.584], [3.627, 3.347, 6.209], [0.551, 5.931, 12.102], [1.356, 0.849, 9.836], [5.976, 8.555, 7.521], [4.214, 4.76, 5.61], [7.401, 4.099, 7.72], [2.041, 5.441, 12.537], [0.282, 7.264, 13.015], [4.031, 1.723, 9.952], [9.328, 3.821, 11.287], [1.32, 5.89, 9.21], [9.384, 10.174, 11.326], [4.783, 5.733, 12.08], [1.098, 9.792, 9.496], [9.897, 4.856, 12.41], [4.566, 9.791, 5.446], [4.319, 6.324, 6.106], [0.114, 3.069, 10.66], [2.819, 6.177, 9.82], [6.868, 4.392, 22.106], [9.456, 2.638, 23.205], [4.205, 9.641, 23.197], [0.201, 2.484, 19.555], [9.458, 9.638, 23.202], [8.309, 0.892, 23.63], [5.459, 6.139, 21.622], [2.737, 6.14, 21.817], [1.622, 4.392, 22.109], [7.899, 4.412, 17.805], [1.154, 4.418, 19.856], [5.285, 2.517, 19.427], [9.455, 6.137, 23.204], [5.499, 4.394, 23.581], [3.587, 6.458, 17.088], [8.749, 5.641, 19.029], [0.249, 7.893, 23.571], [6.392, 6.235, 14.946], [2.997, 2.078, 15.247], [1.622, 7.892, 22.101], [1.136, 9.882, 17.604], [8.307, 4.392, 23.633], [0.866, 2.996, 17.646], [0.248, 4.387, 23.578], [8.985, 0.246, 16.954], [6.709, 0.87, 19.994], [5.572, 6.127, 19.433], [0.374, 9.663, 19.369], [8.312, 6.768, 16.262], [6.871, 7.886, 22.102], [1.288, 7.924, 20.004], [2.735, 2.643, 21.821], [6.543, 10.077, 17.765], [3.772, 5.435, 19.504], [6.606, 7.856, 20.012], [0.21, 2.634, 21.623], [2.536, 4.67, 18.205], [7.989, 6.137, 21.811], [3.644, 2.971, 18.407], [5.456, 2.649, 21.621], [6.872, 0.891, 22.103], [2.734, 9.642, 21.809], [8.017, 1.15, 18.369], [5.498, 0.893, 23.57], [5.018, 1.728, 14.348], [5.579, 9.598, 19.506], [8.309, 7.884, 23.63], [9.605, 8.22, 18.509], [7.984, 2.643, 21.816], [3.058, 7.895, 23.628], [6.832, 1.946, 13.565], [4.205, 2.643, 23.207], [9.512, 0.679, 19.634], [1.619, 0.891, 22.103], [8.267, 7.079, 13.874], [3.058, 0.89, 23.628], [9.367, 3.872, 16.501], [0.207, 9.642, 21.617], [5.499, 7.892, 23.574], [4.883, 5.322, 15.726], [0.007, 6.416, 19.382], [3.058, 4.394, 23.638], [4.207, 6.142, 23.207], [8.851, 8.788, 16.641], [5.458, 9.637, 21.614], [4.303, 0.6, 19.209], [6.595, 2.593, 17.89], [0.882, 3.252, 15.33], [0.214, 6.136, 21.624], [1.018, 6.066, 17.693], [0.249, 0.886, 23.577], [7.981, 9.638, 21.82], [1.512, 0.948, 19.901], [1.702, 7.222, 15.724], [6.03, 5.371, 17.53], [3.832, 7.798, 17.435], [7.653, 6.685, 15.054], [7.383, 2.898, 12.809], [3.574, 6.44, 14.364], [2.819, 4.347, 16.089], [5.222, 3.567, 15.058], [0.126, 3.39, 16.476], [3.305, 8.727, 16.621], [4.321, 0.817, 12.659], [8.503, 2.673, 12.066], [6.284, 10.043, 16.352], [6.433, 4.322, 19.931], [8.877, 2.954, 18.904], [2.274, 3.202, 15.506], [4.56, 8.036, 18.57], [2.884, 0.716, 17.349], [5.316, 0.384, 15.852]]}, "structure_after_r2SCAN": {"cell_angstrom": [10.5, 10.5, 29.0], "elements": "Si O Si O O Si Si O Si O O O O Si O Si O O O O Si O Si O O Si Si Si O O O O Si O O Si O O O Si O O O Si O Si O O O O O O O Si Si O O O O O O O Si Si Si O Si O O Si O O Hf Hf Hf Hf Hf O O O Hf Hf O Hf Hf O O O O O O Hf O O O O O O Hf Hf O Hf O O O O O O Hf O O O Hf O Hf O Hf Hf O O O O O Hf O Hf O O O O O Hf Hf O Hf Hf O O O O O O O O O Pm O B B B O O O B O O O B O O B O Pm O", "tags": "11110010100100000000010111100001010100101010001010110011000111111111001122212222211122112112121211111212111212122212112122121212122112212111212211111111111111111111", "positions_angstrom": [[7.127, 4.787, 9.206], [4.472, 3.186, 12.078], [0.812, 1.765, 11.1], [9.833, 8.621, 14.967], [0.617, 8.298, 5.854], [5.634, 7.336, 8.534], [5.444, 4.409, 11.682], [6.863, 6.361, 8.984], [9.311, 8.078, 13.506], [8.092, 10.269, 7.93], [0.619, 5.64, 5.989], [4.826, 7.895, 9.811], [3.835, 1.949, 5.363], [0.667, 4.243, 6.82], [4.625, 6.351, 7.708], [8.202, 0.136, 6.336], [4.425, 3.103, 7.605], [7.179, 9.641, 5.524], [0.771, 4.534, 8.418], [8.822, 2.155, 8.564], [4.677, 1.736, 8.443], [5.84, 4.282, 10.094], [8.435, 2.931, 7.197], [2.411, 8.94, 9.722], [6.749, 4.226, 12.598], [3.278, 6.379, 12.691], [3.694, 1.87, 11.505], [1.352, 7.004, 6.45], [7.817, 1.752, 6.213], [5.42, 7.312, 5.362], [9.778, 3.491, 6.497], [10.309, 9.286, 10.335], [3.579, 0.453, 6.006], [8.841, 9.228, 12.486], [2.006, 3.444, 6.387], [3.284, 7.704, 10.264], [9.753, 10.49, 5.855], [1.272, 7.04, 8.083], [3.112, 7.767, 11.874], [5.799, 8.831, 5.928], [6.71, 9.255, 15.404], [2.869, 7.014, 5.901], [2.15, 2.24, 11.821], [7.788, 0.97, 8.978], [6.238, 1.427, 8.767], [0.658, 9.84, 6.351], [8.422, 4.553, 10.131], [2.009, 0.063, 5.797], [0.326, 6.236, 10.462], [0.725, 9.852, 7.96], [8.158, 0.386, 10.451], [10.36, 0.79, 11.98], [3.978, 0.544, 7.584], [3.627, 3.347, 6.209], [0.445, 5.961, 12.061], [1.308, 0.884, 9.839], [5.976, 8.555, 7.521], [4.214, 4.76, 5.61], [7.401, 4.099, 7.72], [1.936, 5.463, 12.443], [0.171, 7.288, 12.996], [3.992, 1.739, 9.921], [9.225, 3.816, 11.326], [1.288, 5.897, 9.208], [9.365, 10.193, 11.311], [4.627, 5.727, 12.09], [1.087, 9.823, 9.492], [9.794, 4.9, 12.393], [4.566, 9.791, 5.446], [4.319, 6.324, 6.106], [-0.002, 3.076, 10.667], [2.788, 6.186, 9.809], [6.538, 4.572, 21.81], [9.126, 2.819, 22.909], [3.875, 9.822, 22.902], [-0.123, 2.657, 19.247], [9.128, 9.819, 22.906], [7.979, 1.073, 23.334], [5.129, 6.32, 21.326], [2.408, 6.321, 21.521], [1.292, 4.572, 21.813], [7.635, 4.616, 17.451], [0.824, 4.596, 19.552], [4.986, 2.709, 19.111], [9.125, 6.318, 22.908], [5.169, 4.575, 23.285], [3.264, 6.651, 16.891], [8.456, 5.797, 18.723], [-0.081, 8.074, 23.275], [6.107, 6.308, 14.656], [2.743, 2.19, 15.092], [1.292, 8.072, 21.805], [0.868, 9.989, 17.312], [7.978, 4.572, 23.337], [0.562, 3.123, 17.337], [-0.082, 4.568, 23.283], [8.652, 0.36, 16.632], [6.405, 1.068, 19.684], [5.268, 6.29, 19.178], [0.077, 9.835, 19.063], [7.948, 6.824, 16.089], [6.541, 8.067, 21.807], [0.979, 8.103, 19.712], [2.405, 2.824, 21.525], [6.35, 10.103, 17.52], [3.49, 5.518, 19.244], [6.328, 8.022, 19.734], [-0.12, 2.814, 21.327], [2.226, 4.828, 17.939], [7.659, 6.318, 21.515], [3.302, 3.091, 18.127], [5.126, 2.83, 21.326], [6.542, 1.072, 21.807], [2.405, 9.823, 21.514], [7.714, 1.327, 18.037], [5.168, 1.074, 23.274], [4.798, 1.868, 14.245], [5.295, 9.765, 19.239], [7.979, 8.065, 23.334], [9.254, 8.395, 18.292], [7.654, 2.824, 21.52], [2.728, 8.076, 23.332], [6.682, 2.03, 13.618], [3.876, 2.824, 22.911], [9.203, 0.859, 19.298], [1.289, 1.072, 21.807], [8.093, 7.07, 13.704], [2.728, 1.07, 23.333], [9.091, 4.013, 16.153], [-0.123, 9.823, 21.321], [5.169, 8.072, 23.278], [4.591, 5.483, 15.544], [-0.303, 6.589, 19.1], [2.728, 4.575, 23.342], [3.877, 6.322, 22.911], [8.447, 8.891, 16.455], [5.128, 9.818, 21.318], [4.034, 0.737, 18.845], [6.287, 2.778, 17.572], [0.638, 3.385, 15.028], [-0.116, 6.317, 21.328], [0.714, 6.265, 17.408], [-0.081, 1.067, 23.281], [7.651, 9.819, 21.525], [1.203, 1.122, 19.583], [1.46, 7.533, 15.6], [5.727, 5.557, 17.286], [3.545, 7.974, 17.253], [7.365, 6.722, 14.837], [7.272, 2.949, 12.852], [3.302, 6.653, 14.273], [2.542, 4.489, 15.853], [4.951, 3.73, 14.892], [-0.151, 3.521, 16.148], [3.08, 8.946, 16.447], [4.164, 0.808, 12.607], [8.417, 2.69, 12.151], [5.978, 10.109, 16.123], [6.138, 4.482, 19.654], [8.582, 3.133, 18.547], [2.016, 3.334, 15.275], [4.245, 8.178, 18.402], [2.593, 0.88, 17.115], [5.019, 0.507, 15.734]]}, "notes_on_the_results": {"known_limit": "Where our DFT code holds a lanthanide's 4f shell in the core, it uses pslibrary's PAW files with an added f projector. That projector was set by agreement with VASP, so a repeat in VASP isn't wholly independent. "}, "run_times": ["melt and quench of 2 cells with the learned potential PET-MAD, 64 runs (164 atoms): 3,337 to 7,454 s each on 4 vCPUs (AMD EPYC).", "r²SCAN relaxation in our DFT code, 128 runs (164 atoms): 127 to 736 s each on 16 vCPUs (AMD EPYC, Intel Xeon).", "HSE06 single point in our DFT code, 4 runs (164 atoms): 388 to 731 s each on 16 vCPUs (AMD EPYC, Intel Xeon)."]}